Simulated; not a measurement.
{"formula": "Y4ScCu5", "space_group": "P4/mmm", "property": "electric field gradients and quadrupole couplings", "method": {"name": "r²SCAN", "program": "dft", "known_error": "In our tests on 74 crystals, 83 quadrupole couplings of various elements lay typically 10% from the measured ones, and within 25% four times in five, though small ones can be far off."}, "notes": ["The gradients are for atoms at rest. Vzz is the tensor's principal value of largest size. A coupling is the size of eQVzz/h, for the isotope's tabulated quadrupole moment Q (Stone, IAEA, INDC(NDS)-0833, 2021). A site's number counts its element's sites in the structure's order."], "caution": "Some of these results are doubtful; see the notes after them.", "structure": {"cell": {"a": 3.419, "c": 17.091}, "sites": [["Y", "2g", 0, 0, 0.1929], ["Y", "2g", 0, 0, 0.3977], ["Sc", "1a", 0, 0, 0], ["Cu", "1d", 0.5, 0.5, 0.5], ["Cu", "2h", 0.5, 0.5, 0.0838], ["Cu", "2h", 0.5, 0.5, 0.296]], "relaxed_in": "r²SCAN", "starting_structure": "a calculated one from the Alexandria database"}, "values": {"sites": {"Y1": {"Vzz_1e21_V_per_m2": -1.48, "asymmetry": 0.0}, "Y2": {"Vzz_1e21_V_per_m2": -0.74, "asymmetry": 0.0}, "Sc": {"Vzz_1e21_V_per_m2": 1.92, "asymmetry": 0.0, "isotope": "45Sc", "quadrupole_coupling_size_MHz": 10.2, "highest_NQR_line_MHz": 2.19}, "Cu1": {"Vzz_1e21_V_per_m2": -0.05, "asymmetry": 0.0, "Vzz_axis": "along c", "isotope": "63Cu", "quadrupole_coupling_size_MHz": 0.265, "highest_NQR_line_MHz": 0.133}, "Cu2": {"Vzz_1e21_V_per_m2": -1.0, "asymmetry": 0.0, "Vzz_axis": "along c (towards a neighbouring Cu)", "isotope": "63Cu", "quadrupole_coupling_size_MHz": 5.33, "highest_NQR_line_MHz": 2.67}, "Cu3": {"Vzz_1e21_V_per_m2": 0.28, "asymmetry": 0.0, "Vzz_axis": "along c", "isotope": "63Cu", "quadrupole_coupling_size_MHz": 1.51, "highest_NQR_line_MHz": 0.755}}}, "ground_state": {"method": "r²SCAN", "program": "dft", "energy_above_hull_meV_per_atom": 24, "magnetic_order": "none"}, "notes_on_the_results": {"notes": ["At Cu1, a coarser mesh of k-points changes the gradient by 51%.", "At Cu3, a coarser mesh of k-points changes the gradient by 8%.", "By Löwdin's projections, Cu1's d orbitals hold 9.70 electrons, and dxy + dx²−y² − (dxz + dyz)/2 − dz² is 0.00, with z along the axis of Vzz; Cu2's d orbitals hold 9.70 electrons, and dxy + dx²−y² − (dxz + dyz)/2 − dz² is 0.00, with z along the axis of Vzz; Cu3's d orbitals hold 9.70 electrons, and dxy + dx²−y² − (dxz + dyz)/2 − dz² is 0.00, with z along the axis of Vzz. These counts move charge from anions to cations, so they compare only between sites with like neighbours, and to about 0.03 electron. A positive imbalance makes Vzz more positive, but uneven p orbitals, which aren't counted, often outweigh it.", "At Y1, Y2 and Sc, a coarser mesh of k-points may change the gradient by up to a quarter, or by 0.04 × 10²¹ V/m² where it is small."]}, "run_times": {"this_property": ["r²SCAN single point with electric field gradients, 2 runs (10 atoms): 13 s (1,014 k-points) and 23 s (1,944 k-points) on 16 vCPUs (AMD EPYC).", "r²SCAN single point (10 atoms, 400 k-points): 35 s on 4 vCPUs (AMD EPYC).", "Together these used 12 vCPU-minutes."]}}